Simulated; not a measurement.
{"film": "amorphous In–Ga–Zn oxide (In:Ga:Zn = 1:2:1)", "defect": "an oxygen vacancy", "method": "Plane-wave PAW DFT in VASP 6.6.1, with the potentials In_d, Ga_d_GW, Zn, O and H, at 450 eV, in a periodic amorphous cell of about 72 metal atoms, made self-consistent at the one k-point (¼, ¼, ¼). Each run begins with a rough one in PBEsol, which in a charged cell gives a BRMIX warning, as it starts from neutral atoms. Every run is a single point at a structure that r²SCAN relaxed in our DFT code, in a cell that a learned potential had quenched. A defect's structure is a minimum from a search about one site. It needn't be the lowest there, nor its charge the stable one. The cell has one defect for about 100 O, and a uniform background cancels any charge. Its O are matched to the perfect film's by the least movement, which also names any vacant site, and a distance from the defect is from the nearest of that site and its H. The O K edge is the absorption of X-rays by one O's 1s electron, in the dipole approximation, as the mean of three polarisations. The cell is made self-consistent, without spin, with a whole 1s electron or half of one taken from that O and from the cell, in the meta-GGA r²SCAN or LAK. With that density held, the empty levels are found at four special k-points. A line's energy is its level, plus the cost in total energy of the whole hole in the same functional, plus one constant for each method, which puts crystalline ZnO's highest peak at 537.6 eV, the median of seven published spectra, which span 1.1 eV. Lines are Gaussians, 1 eV wide at half height, and there are no vibrations or excitations of a second electron. Everything is for 528 to 548 eV. The edge is where the cross-section first reaches 0.25 Mb, the mean energy is weighted by it, and a peak is a maximum that stands out by 3% of the highest. An initial-state shift is the depth of r²SCAN's 1s level with no hole, less the mean in the perfect cell. For that, the levels of the half of the atoms that lie furthest from the defect are aligned with the perfect cell's. The O is the hydroxyl's, or at a vacancy the one within 4 Å whose level the vacancy changes most, up or down. It's compared with the O at the same site of the perfect film. A film's spectrum would be the mean over all its O. In, Ga and Zn count as bonded to O within 2.65, 2.35 and 2.5 Å, and to H within 2.45, 2.2 and 2.25, and H to O within 1.3.", "film's_making": "The film is modelled by 8 cubic, periodic and stoichiometric cells of 171 atoms, with no surface and no hydrogen of their own. A learned potential cooled each from a melt, at 10 K/ps from 1,900 to 700 K, at no pressure. r²SCAN relaxed the cells to zero pressure, though a cube keeps a shear stress of about 1 GPa, and aged them: it put a vacancy (neutral, and +2) or a proton at each O, or a hydride beside each metal atom, relaxed, undid that and relaxed again, and kept any form that was over 0.04 eV lower with no O–O or metal–metal bond. A wider search can still find lower ones. A sputtered or ALD film isn't made so, and its structure may differ.", "known_errors": "At three sites in r²SCAN with a whole hole, a 3×3×3 mesh in place of the four k-points changed the cross-section by 1% on average, and moved the edge and peaks by at most 0.1 eV, though a faint peak can come or go. No larger cell was tried, and no second code has repeated a spectrum.", "lab_check": "Six measured peaks of crystalline β-Ga₂O₃, In₂O₃ and Mg(OH)₂ were compared with our nearest ones. On the scale that we had fixed beforehand, from the highest peaks of ZnO and MgO, r²SCAN's with a whole hole were 1.0 eV off on average, or 30% of the peaks' spacing, which misses our bar of 15%. That matched different peaks of MgO, so after seeing the spectra we set the scale here on ZnO alone. On it the miss is 0.5 eV (15%) with a whole hole in either functional, which is no fresh test. Half a hole does as well on the oxides, but gives no separate first peak in the hydroxide. The heights weren't checked, and we found no measured spectrum of a film like these or of a defect.", "series": "O K edges: oxygen vacancies in amorphous In–Ga–Zn oxide (In:Ga:Zn = 1:2:1)", "cell": {"name": "cell 4, site 81", "atoms_with_no_defect": "In18 Ga36 Zn18 O99", "side_Å": 12.97, "film's_density_g/cm³": 5.66}, "charge": "0", "metals_about_the_vacant_site_in_the_perfect_film": "In3Ga", "atoms_within_4_Å_of_the_defect_or_described_below,_by_their_numbers_in_this_cell,_xyz_in_Å": "the vacant site: 0.00 0.00 0.00; In 7: -0.52 -0.32 -1.20; Ga 26: 1.15 -1.59 0.40; O 90: -1.62 1.11 0.63; In 13: 0.20 2.37 0.55; In 2: -1.13 -0.13 2.26; O 148: 0.06 1.98 -1.64; O 96: 0.81 -1.10 2.21; O 122: 2.39 1.58 0.61; O 161: -2.54 -0.76 -1.31; O 95: 2.19 0.26 -2.02; O 77: 0.27 1.61 2.52; Zn 58: 1.97 0.56 2.27; O 104: 0.03 -1.15 -3.11; O 119: -2.09 -1.91 1.75; O 157: 0.72 -3.25 -0.22; O 149: 3.03 -1.34 0.56; Ga 24: -3.23 1.84 0.01; Ga 20: 1.65 1.93 -2.72; In 17: 3.73 0.37 -0.58; Ga 37: 1.90 -1.24 -3.11; O 134: -2.80 2.09 -1.78; Ga 32: -1.37 3.20 -1.97", "O": "atom 90", "is": "the most changed O within 4 Å", "neighbours_(and_how_many_O_each_metal_has)": "Ga at 1.87 Å (4 O), In at 2.11 Å (5 O), In at 2.22 Å (6 O), In at 2.58 Å (4 O)", "from_the_defect_Å": 2.07, "in_the_perfect_film": "Ga at 1.80 Å (4 O), In at 2.05 Å (6 O), In at 2.26 Å (5 O)", "moved_from_there_Å": 1.58, "initial-state_shift_in_r²SCAN_eV": 0.47, "of_which_the_change_from_the_perfect_film_eV": 0.96, "absorption_in_the_perfect_film": {"cross-section_in_Mb_at_every_0.5_eV_from_528_eV": {"r²SCAN, whole hole": "0.00 0.00 0.00 0.00 0.00 0.02 0.07 0.16 0.30 0.49 0.69 0.76 0.75 0.78 0.87 0.82 0.69 0.68 0.84 1.00 1.03 0.91 0.74 0.63 0.60 0.56 0.49 0.42 0.34 0.29 0.27 0.28 0.29 0.28 0.26 0.26 0.27 0.28 0.28 0.29 0.29", "r²SCAN, half a hole": "0.00 0.00 0.00 0.00 0.02 0.05 0.11 0.19 0.28 0.44 0.59 0.65 0.66 0.77 0.89 0.83 0.71 0.77 0.95 1.11 1.18 1.16 1.07 0.97 0.84 0.74 0.68 0.56 0.45 0.39 0.37 0.38 0.36 0.33 0.32 0.31 0.31 0.30 0.31 0.31 0.31", "LAK, whole hole": "0.00 0.00 0.00 0.00 0.01 0.03 0.07 0.17 0.31 0.47 0.66 0.73 0.74 0.78 0.87 0.81 0.67 0.68 0.87 0.98 0.98 0.84 0.69 0.61 0.58 0.54 0.48 0.42 0.34 0.29 0.27 0.27 0.29 0.27 0.26 0.25 0.26 0.27 0.28 0.28 0.28"}, "peaks_in_eV_(and_Mb)": {"r²SCAN, whole hole": "535.1 (0.88), 537.8 (1.04)", "r²SCAN, half a hole": "535.1 (0.89), 538.1 (1.18)", "LAK, whole hole": "535.1 (0.88), 537.7 (1.00)"}, "edge_eV": {"r²SCAN, whole hole": 531.83, "r²SCAN, half a hole": 531.85, "LAK, whole hole": 531.8}, "mean_energy_eV": {"r²SCAN, whole hole": 538.26, "r²SCAN, half a hole": 538.62, "LAK, whole hole": 538.24}}, "absorption_with_the_defect": {"cross-section_in_Mb_at_every_0.5_eV_from_528_eV": {"r²SCAN, whole hole": "0.00 0.00 0.00 0.00 0.00 0.00 0.03 0.12 0.37 0.73 1.11 1.25 1.07 0.76 0.52 0.52 0.59 0.57 0.59 0.63 0.59 0.56 0.61 0.71 0.78 0.73 0.57 0.44 0.39 0.35 0.33 0.33 0.33 0.33 0.32 0.32 0.31 0.33 0.36 0.39 0.42", "r²SCAN, half a hole": "0.00 0.00 0.00 0.00 0.00 0.02 0.07 0.20 0.39 0.70 1.04 1.19 1.16 0.92 0.74 0.68 0.65 0.64 0.73 0.74 0.68 0.68 0.77 0.88 0.96 0.89 0.69 0.57 0.51 0.45 0.41 0.40 0.40 0.39 0.37 0.36 0.36 0.39 0.41 0.43 0.47", "LAK, whole hole": "0.00 0.00 0.00 0.00 0.00 0.00 0.04 0.15 0.42 0.78 1.12 1.21 1.01 0.70 0.48 0.48 0.53 0.53 0.58 0.61 0.57 0.55 0.58 0.69 0.76 0.71 0.56 0.42 0.37 0.35 0.33 0.32 0.32 0.32 0.31 0.31 0.31 0.32 0.36 0.38 0.42"}, "peaks_in_eV_(and_Mb)": {"r²SCAN, whole hole": "533.4 (1.26), 537.4 (0.63), 540.0 (0.78)", "r²SCAN, half a hole": "533.6 (1.21), 537.3 (0.75), 540.1 (0.96)", "LAK, whole hole": "533.3 (1.22), 537.4 (0.61), 540.0 (0.76)"}, "edge_eV": {"r²SCAN, whole hole": 531.79, "r²SCAN, half a hole": 531.64, "LAK, whole hole": 531.72}, "mean_energy_eV": {"r²SCAN, whole hole": 538.4, "r²SCAN, half a hole": 538.56, "LAK, whole hole": 538.37}}, "change_from_the_perfect_film_eV": {"edge": {"r²SCAN, whole hole": -0.04, "r²SCAN, half a hole": -0.21, "LAK, whole hole": -0.08}, "mean energy": {"r²SCAN, whole hole": 0.14, "r²SCAN, half a hole": -0.06, "LAK, whole hole": 0.13}}, "run_times": ["r²SCAN ground state, with core levels and field gradients, in VASP, 2 runs (170 to 171 atoms): 994 to 1,137 s each on 16 vCPUs (AMD EPYC).", "r²SCAN single point with a core hole, and its absorption at that density, in VASP, 2 runs (170 to 171 atoms): 1,947 to 2,622 s each on 16 vCPUs (AMD EPYC).", "r²SCAN single point with half a core hole, and its absorption at that density, in VASP, 2 runs (170 to 171 atoms): 1,523 to 1,939 s each on 16 vCPUs (Intel Xeon).", "LAK single point with a core hole, and its absorption at that density, in VASP, 2 runs (170 to 171 atoms): 2,196 to 3,061 s each on 16 vCPUs (AMD EPYC).", "LAK ground state, with core levels and field gradients, in VASP, 2 runs (170 to 171 atoms): 567 to 758 s each on 16 vCPUs (Intel Xeon)."]}